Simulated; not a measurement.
{"formula": "Hg2Zn2O2(SeO4)2·H2O", "space_group": "Pbcm", "property": "spin–orbit splittings at the band edges", "method": {"name": "r²SCAN with spin–orbit coupling", "program": "dft", "known_error": "In our tests on 11 semiconductors with no atom heavier than tellurium, r²SCAN's split-off energies were typically 5% under the measured ones (in Carrier and Wei, arXiv:cond-mat/0403409), while its gaps are usually too narrow, and its spin splittings have had only one test against measurement (Sakano et al., arXiv:1205.3005)."}, "notes": ["The bands, and so the gap, were made self-consistent with spin–orbit coupling, with no atom moved.", "The crystal has an inversion, which with time reversal keeps every level twofold, so no band's spins are split.", "The remaining notes are on the crystal's structure and ground state.", "The gap of an oxide of Zn, Cd, In or tetravalent Sn in r²SCAN is often half the real one."], "values": {"r²SCAN_gap_without_the_coupling_eV": 2.18, "r²SCAN_gap_with_the_coupling_eV": 2.17, "valence_top_at": "Γ", "conduction_bottom_at": "Γ", "valence_spin_splitting_meV": 0, "valence_spin_splitting_coefficient_α_eV_Å": 0, "conduction_spin_splitting_meV": 0, "conduction_spin_splitting_coefficient_α_eV_Å": 0}, "structure": {"cell": {"a": 6.205, "b": 11.44, "c": 13.397}, "sites": [["Hg", "4d", 0.0284, 0.1731, 0.25], ["Hg", "4d", 0.2931, 0.9225, 0.25], ["Zn", "8e", 0.4746, 0.6707, 0.1311], ["H", "8e", 0.2092, 0.6923, 0.5287], ["Se", "8e", 0.2278, 0.0875, 0.5756], ["O", "4c", 0.6892, 0.25, 0], ["O", "4d", 0.2782, 0.7381, 0.25], ["O", "4d", 0.3342, 0.1035, 0.25], ["O", "8e", 0.0151, 0.6354, 0.5999], ["O", "8e", 0.2423, 0.5478, 0.1177], ["O", "8e", 0.2847, 0.0945, 0.0442], ["O", "8e", 0.4004, 0.1656, 0.6414]], "relaxed_in": "r²SCAN", "starting_structure": "a measured one from the Crystallography Open Database"}, "ground_state": {"method": "r²SCAN", "program": "dft", "energy_above_hull_meV_per_atom": 0, "magnetic_order": "none"}, "notes_on_the_results": {"notes": ["Without the coupling, neither edge is a threefold level that lies clear of the other bands, so no split-off energy is given."]}, "run_times": {"this_property": ["r²SCAN+SOC single point with band energies (76 atoms, 12 k-points, with a search for the band edges over many further k-points): 62 s on 16 vCPUs (AMD EPYC)."]}}